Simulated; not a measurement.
{"formula": "CaTi2O5", "space_group": "Pmmn", "property": "elastic stiffness", "method": {"name": "r²SCAN, from the stresses under strains of about 1% with the atoms relaxed, at 0 K", "program": "dft", "known_error": "In our tests of r²SCAN on semiconductors and insulators without moments, the bulk modulus was typically 6% from the measured one (167 crystals), and the shear modulus 4%, mostly too high (57)."}, "notes": ["The constants are the independent ones, in Voigt's notation, with x along a and y in the plane of a and b.", "The first three moduli are a polycrystal's, as Hill's means of Reuss's and Voigt's bounds, and they give the sound speeds and the Debye temperature. The hydrostatic bulk modulus is a single crystal's, in the limit of zero pressure. The minimum conductivity is Cahill's estimate of what vibrations alone would carry in the same solid fully disordered, at high temperature, and isn't the crystal's.", "An elastically stable crystal can still have unstable vibrations.", "The remaining notes are on the crystal's structure and ground state.", "In a wide-gap oxide of Ti, V, Nb, Ta, Mo or W, the gap in r²SCAN is typically 0 to 15% below the measured edge of absorption, by our tests."], "caution": "Some of these results are doubtful; see the notes after them.", "values": {"bulk_modulus_GPa": 72.5, "shear_modulus_GPa": 47.3, "young_modulus_GPa": 117, "poisson_ratio": 0.23, "elastically_stable": true, "elastic_constants_GPa": {"C11": 207, "C12": 87.3, "C13": 57.0, "C22": 163, "C23": 24.9, "C33": 69.9, "C44": 29.8, "C55": 48.0, "C66": 98.7}, "density_g_per_cm3": 3.49, "hydrostatic_bulk_modulus_GPa": 58.6, "bulk_modulus_bounds_GPa": [58.6, 86.5], "shear_modulus_bounds_GPa": [41.3, 53.3], "universal_anisotropy_index": 1.9, "bulk_over_shear_modulus": 1.53, "young_moduli_along_x_y_z_GPa": [131, 126, 54.2], "linear_compressibilities_along_x_y_z_per_TPa": [-0.72, 4.48, 13.3], "longitudinal_sound_speed_km_per_s": 6.23, "transverse_sound_speed_km_per_s": 3.68, "mean_sound_speed_km_per_s": 4.08, "debye_temperature_K": 519, "minimum_lattice_thermal_conductivity_W_per_m_K": 1.4}, "structure": {"origin_choice": 2, "cell": {"a": 3.607, "b": 11.599, "c": 4.902}, "sites": [["Ca", "2a", 0.25, 0.25, 0.1376], ["Ti", "4e", 0.25, 0.5982, 0.394], ["O", "2b", 0.25, 0.75, 0.54], ["O", "4e", 0.25, 0.0757, 0.4676], ["O", "4e", 0.25, 0.6271, 0.0525]], "relaxed_in": "r²SCAN", "starting_structure": "a calculated one from the Materials Project"}, "ground_state": {"method": "r²SCAN", "program": "dft", "energy_above_hull_meV_per_atom": 24, "magnetic_order": "none"}, "notes_on_the_results": {"notes": ["The crystal is so anisotropic that its polycrystal's bulk modulus, and what follows from that, is only a rough guide.", "The remaining notes are on the crystal's structure and ground state.", "The crystal lies 24 meV per atom above another structure of this formula, one built by analogy with a form of CaGe₂O₅, in space group Pbam."]}, "run_times": {"this_property": ["r²SCAN relaxation in a fixed cell for the elastic constants, 5 runs (16 atoms, 100 k-points): from 7 s (2 steps) to 12 s (6 steps) on 16 vCPUs, summing to 49 s.", "r²SCAN relaxation in a fixed cell for the elastic constants, 2 runs (16 atoms, 100 k-points, 6 steps): 37 to 53 s each on 4 vCPUs (Intel Xeon Platinum 8488C).", "Together these used 19 vCPU-minutes."]}}